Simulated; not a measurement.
{"formula": "Mn4OF6", "space_group": "P6_3mc", "property": "refractive index and optical absorption", "method": {"name": "r²SCAN+U by independent particles, moved to HSE06's gap, without excitons, local fields, phonons or spin–orbit coupling", "program": "dft", "known_error": "We have no test on magnets, and in our tests on 54 other crystals with direct gaps over 1.2 eV, it missed the refractive index measured below the gap by 3% on average."}, "notes": ["In a magnet one shift for all transitions is crude, and those within an ion's own shell, which colour many such crystals, are missing. Its magnetic order, with its orbitals, has less symmetry than the given structure, and so adds to any difference between polarisations. Domains, or warmth, would average that part out.", "The onsets share the error of HSE06's gap. We have no test on such magnets, and in our tests on 44 magnetic insulators of 3d metals HSE06 missed the measured gap by 0.7 eV on average.", "The remaining notes are on the crystal's structure and ground state.", "In our tests on five chlorides and bromides, the gap in r²SCAN with a U was up to 1.5 eV too narrow. We have tested no fluoride, whose gap may be several eV too narrow.", "r²SCAN+U can choose the wrong magnetic order, or give one to a crystal that really has none."], "caution": "The crystal's structure or ground state is in some doubt; see the notes after the results.", "structure": {"cell": {"a": 7.32, "c": 5.52}, "sites": [["Mn", "2b", "1/3", "2/3", 0], ["Mn", "6c", 0.1842, 0.8158, 0.4785], ["O", "2b", "1/3", "2/3", 0.3526], ["F", "6c", 0.1295, 0.8705, 0.0861], ["F", "6c", 0.4591, 0.5409, 0.7552]], "relaxed_in": "r²SCAN+U (U = 1.7 eV on Mn)", "starting_structure": "a calculated one from the Alexandria database"}, "values": {"refractive_index_at_long_wavelengths": 1.64, "electronic_permittivity": 2.69, "refractive_index_at_589_nm": 1.66, "refractive_index_at_589_nm_by_polarisation": {"across c": 1.65, "along c": 1.67}, "birefringence_at_long_wavelengths": 0.013, "birefringence_at_589_nm": 0.014, "abbe_number": 49, "onset_of_direct_absorption_at_1_per_μm_eV": 4.49, "onset_above_band_gap_eV": 0.5, "onset_of_direct_absorption_at_10_per_μm_eV": 6.25, "direct_absorption_at_589_nm_per_μm": 0, "efficiency_of_an_ideal_solar_cell_0.5_μm_thick_by_direct_absorption_percent": 0.0}, "ground_state": {"method": "r²SCAN+U", "program": "dft", "energy_above_hull_meV_per_atom": 53, "magnetic_order": "antiferromagnetic"}, "notes_on_the_results": {"notes": ["Every transition is moved up by 1.04 eV, which makes the least direct gap 4.10 eV, as in HSE06. The band gap in HSE06 is 3.99 eV, and without phonons nothing is absorbed between the two.", "The transition across r²SCAN+U's least direct gap, at Γ, is weak: its Kane energy 2|p|²/m is 0.11 eV, as a mean over polarisations (0.08 across c and 0.16 along c). No transition at that point up to 3.0 eV higher has a mean Kane energy of 1 eV.", "Direct absorption that is under 1 per μm, but can still matter in a thick piece, begins at the least direct gap of 4.10 eV.", "Some polarisation reaches 1 per μm at 4.33 eV, and at 4.64 eV all of them do, a spread of 0.31 eV. By axis, it is first reached at 4.47 eV across c and 4.52 eV along c.", "The remaining notes are on the crystal's structure and ground state.", "Another structure of this formula, one from the Materials Project in space group P4_2/nmc, lies 49 meV per atom below the crystal.", "In its magnetic order, a distortion strains the crystal by up to 0.3% and shifts atoms by up to 0.01 Å, which is averaged out in the structure that is given."]}, "run_times": {"this_property": ["HSE06 single point with band energies (22 atoms, 36 k-points, bands at 5 k-points, spin-polarised): 2.2 min on 16 vCPUs (Intel Xeon).", "r²SCAN+U single point with independent-particle optics (22 atoms, 175 k-points, 207 bands, k·p interpolation between the k-points, spin-polarised): 81 s on 16 vCPUs (AMD EPYC).", "r²SCAN+U single point with independent-particle optics (22 atoms, 175 k-points, 1 k-point for the optics, 73 empty bands, spin-polarised): 67 s on 16 vCPUs (AMD EPYC).", "Together these used 74 vCPU-minutes."]}}